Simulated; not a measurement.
{"material": "amorphous Si₂₉Ag₈S₆₃", "nominal_atomic_percent": {"Ag": 8.0, "S": 63.0, "Si": 29.0}, "how_its_cells_were_made": "The learned potential PET-MAD-S 1.6 cooled 6 melts of about 100 atoms (starting temperature 1700 to 2000 K) at 19 to 22 K/ps, under 1 GPa and with its pressure corrected to DFT's, to 45% of their starting temperature, and then to 300 K in a few ps. VASP, in r²SCAN+rVV10 without spin, then relaxed each glass's atoms and volume at 0 K. The melts were cooled under a load, which was chosen to bring six trial glasses near their measured densities. So fast a quench leaves more disorder than a real glass has, and the composition may really crystallise or unmix.", "cells": 6, "density": {"method": "The volume that VASP's r²SCAN+rVV10 gave after the learned potential's quench.", "known_error": "It was about 4% under the measured density in 32 chalcogenide glasses and films.", "g_per_cm3": 2.6}, "thermal_conductivity": {"method": "Calculated by the harmonic theory of Allen and Feldman, in r²SCAN+rVV10 without spin, by our plane-wave PAW DFT code. That relaxed each cell's atoms again at its volume, to 0.003 eV/Å, and found its force constants by perturbation theory, at 420 eV and Γ. They were interpolated to 4×4×4 wavevectors, with the long-ranged forces of the Born charges. Those forces are left out in cell 6, where the filled and empty levels at that k-point, which may be a defect's, lie within 0.5 eV, and the levels there are smeared by 0.05 eV. A mode's diffusivity sums its couplings to the others by the heat flux, and we gave that sum's delta function a Gaussian's standard deviation of 0.75 to 0.76 meV, which is four spacings of the lower half of the modes. The modes have Bose–Einstein statistics, and the structure is frozen at every temperature. Anharmonicity, the long free paths of sound waves, any electrons' heat and a film's interfaces are left out.", "known_error": "It usually reads low, and it failed its check on changes. For about 35 chalcogenide glasses and films at room temperature, it gave a median of about 0.75 of the measured value, and 0.6 to 1.15 for eight in ten. Most bulk selenides read about 0.7, as did Ge₂Sb₂Te₅, the best-measured film, while one laboratory's films and two Te-rich glasses mostly read high. It followed the changes among bulk Ge–Ga–Se glasses, but among like tellurides it did worse than assuming none. Other temperatures are unchecked, and many such glasses soften or crystallise below 600 K.", "numerical_tests": "In tests on about ten chalcogenide cells, another k-point moved the value at 300 K by up to 4%, and the recommended 500 eV by about 1% at most. Leaving out the Born charges' forces lowered it by 2 to 6%. VASP's force constants, with our own sum, gave 7% more in one cell. Twice the atoms moved GeSe₂'s by −1 ± 3%.", "cautions": ["Some of these results are doubtful; see the notes after them."], "at_300_k_w_per_m_k": 0.301, "its_standard_error_over_the_cells": 0.01, "by_cell_at_300_k_w_per_m_k": {"1": 0.312, "2": 0.306, "3": 0.266, "4": 0.3, "5": 0.285, "6": 0.339}, "thermal_diffusivity_at_300_k_mm2_per_s": 0.206, "by_temperature_w_per_m_k": {"100 K": 0.215, "150 K": 0.254, "200 K": 0.277, "250 K": 0.292, "300 K": 0.301, "400 K": 0.312, "500 K": 0.318, "600 K": 0.322}, "notes_on_the_results": {"cautions": ["In cell 1, some interpolated modes away from Γ are imaginary, and are left out."]}}, "minimum_thermal_conductivity": {"method": "Cahill and Pohl's formula, for comparison, with the speeds of sound from Voigt's averages of VASP's r²SCAN+rVV10 elastic constants. For those a learned potential proposed how the ions follow a strain.", "known_error": "It reads high. For about 35 chalcogenides, the value at 300 K was a median 1.3 times the measured one, and 1.1 to 2.1 for eight in ten. Such cells' Young's moduli average about 14% under the measured ones, so the speeds are probably a little low.", "longitudinal_and_transverse_speeds_km_per_s": [3.75, 2.06], "at_300_k_w_per_m_k": 0.51, "at_high_temperature_w_per_m_k": 0.53}, "thermodynamics": {"method": "Our harmonic sums over the same r²SCAN+rVV10 modes of our DFT code, at constant volume.", "known_error": "They weren't checked against measurements. They leave out anharmonicity, expansion, the glass transition and the configurational entropy.", "heat_capacity_j_per_g_k": {"100 K": 0.298, "150 K": 0.402, "200 K": 0.476, "250 K": 0.527, "300 K": 0.563, "400 K": 0.605, "500 K": 0.628, "600 K": 0.641}, "vibrational_entropy_at_300_k_j_per_k_and_mole_of_atoms": 27.3, "zero_point_energy_mev_per_atom": 51.6}, "vibrations": {"method": "Our sums over the same harmonic r²SCAN+rVV10 modes and Allen–Feldman diffusivities of our DFT code, with the cells pooled. A participation ratio is 1 where all atoms share a mode's energy equally.", "known_error": "They weren't checked against measurements. In four cells of various glasses, VASP's wavenumbers agreed within about 5 cm⁻¹ (root mean square). So small a cell describes the lowest band poorly, and overstates a localised mode's participation ratio.", "columns": ["per cent of the modes", "their mean diffusivity in mm²/s", "per cent of the conductivity at 300 K", "their mean participation ratio at Γ", "per cent of the infrared intensity at Γ, by the Born charges of cells 1, 2, 3, 4 and 5"], "by_wavenumber_per_cm": {"0 to 50": [7.4, 0.378, 16.2, 0.13, 0.3], "50 to 100": [11.9, 0.361, 24.8, 0.36, 0.4], "100 to 150": [12.3, 0.299, 20.7, 0.42, 0.7], "150 to 200": [12.3, 0.23, 15.6, 0.45, 1.8], "200 to 250": [10.0, 0.154, 8.1, 0.35, 2.9], "250 to 300": [6.5, 0.092, 3.1, 0.23, 1.3], "300 to 350": [2.6, 0.038, 0.5, 0.15, 1.4], "350 to 400": [6.4, 0.066, 1.9, 0.19, 4.6], "400 to 450": [5.9, 0.038, 0.9, 0.13, 12.9], "450 to 500": [7.1, 0.101, 2.7, 0.19, 37.6], "500 to 550": [7.7, 0.113, 3.1, 0.21, 18.1], "550 to 600": [7.7, 0.087, 2.1, 0.19, 13.7], "600 to 650": [1.9, 0.051, 0.3, 0.11, 3.9], "650 to 700": [0.1, 0.004, 0.0, 0.02, 0.4]}}, "dielectric_response": {"method": "Perturbation theory in r²SCAN+rVV10 by our DFT code, on one shifted k-point, with the ions' part from the harmonic modes at Γ. One soft mode can dominate that part in a cell, so these are medians over cells 1, 2, 3, 4 and 5.", "known_error": "These weren't checked against measurements, and defect levels in a quenched cell's gap can inflate them. In 99 chalcogenide cells the electronic constant was a median 6% above that of a method in VASP, and the static one 9%.", "electronic_dielectric_constant": 4.86, "static_dielectric_constant": 7.35, "mean_born_charges_e": {"Ag": 0.92, "S": -1.29, "Si": 2.56}}, "run_times": ["r²SCAN+rVV10 relaxation, perturbation theory with a field and Allen–Feldman sums in our DFT code, 5 runs (100 atoms): 559 to 665 s each on 16 vCPUs (AMD EPYC).", "r²SCAN+rVV10 relaxation, perturbation theory and Allen–Feldman sums in our DFT code (100 atoms): 509 s on 16 vCPUs (AMD EPYC)."]}